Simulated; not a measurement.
{"formula": "MgCoBO4", "space_group": "Pnma", "property": "spin–orbit splittings at the band edges", "method": {"name": "r²SCAN with spin–orbit coupling", "program": "dft", "known_error": "In our tests on 11 semiconductors with no atom heavier than tellurium, r²SCAN's split-off energies were typically 5% under the measured ones (in Carrier and Wei, arXiv:cond-mat/0403409), while its gaps are usually too narrow, and its spin splittings have had only one test against measurement (Sakano et al., arXiv:1205.3005)."}, "notes": ["The bands, and so the gap, were made self-consistent with spin–orbit coupling, with no atom moved.", "The crystal has an inversion, which with time reversal keeps every level twofold, so no band's spins are split.", "Coordinates of k are in the reciprocal axes of the conventional cell.", "The remaining notes are on the crystal's structure and ground state.", "In a compound of low-spin Fe, Co or Ni without moments, the gap in r²SCAN+U can be too wide as well as too narrow."], "structure": {"cell": {"a": 9.839, "b": 5.68, "c": 4.321}, "sites": [["Mg", "4c", 0.2264, 0.25, 0.4896], ["Co", "4a", 0, 0, 0], ["B", "4c", 0.4141, 0.25, 0.9152], ["O", "4c", 0.0535, 0.25, 0.7422], ["O", "4c", 0.4174, 0.25, 0.2523], ["O", "8d", 0.15, 0.5398, 0.2777]], "relaxed_in": "r²SCAN+U (U = 2.3 eV on Co)", "starting_structure": "a guess, made by putting other elements into another crystal's structure, and relaxing or resizing it with learned potentials"}, "values": {"r²SCAN_gap_without_the_coupling_eV": 2.13, "r²SCAN_gap_with_the_coupling_eV": 2.12, "valence_top_at": "near k = (0, 0.38, 0)", "conduction_bottom_at": "zone-boundary point k = (0.5, 0, 0.5)", "valence_spin_splitting_meV": 0, "valence_spin_splitting_coefficient_α_eV_Å": 0, "conduction_spin_splitting_meV": 0, "conduction_spin_splitting_coefficient_α_eV_Å": 0}, "ground_state": {"method": "r²SCAN+U", "program": "dft", "energy_above_hull_meV_per_atom": 0, "magnetic_order": "none"}, "notes_on_the_results": {"notes": ["Without the coupling, neither edge is a threefold level that lies clear of the other bands, so no split-off energy is given."]}, "run_times": {"this_property": ["r²SCAN single point (28 atoms, 40 k-points): 13 s on 4 vCPUs (Intel Xeon).", "r²SCAN single point (28 atoms, 168 k-points): 8 s on 16 vCPUs (Intel Xeon).", "r²SCAN single point with band energies (28 atoms, 40 k-points, bands at 79 k-points): 8 s on 16 vCPUs (AMD EPYC).", "r²SCAN single point with band energies (28 atoms, 40 k-points, bands at 23 k-points): 20 s on 4 vCPUs (Intel Xeon).", "r²SCAN+SOC single point with band energies (28 atoms, 40 k-points, with a search for the band edges over many further k-points): 14 s on 16 vCPUs (AMD EPYC).", "Together these used 10 vCPU-minutes."]}}